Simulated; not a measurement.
{"formula": "AgAlSnSe4", "space_group": "I-4", "property": "Seebeck coefficient against doping and temperature", "of": {"carriers": "electrons"}, "method": {"name": "Boltzmann equation at a constant relaxation time, on r²SCAN's bands with spin–orbit coupling and without rVV10", "program": "The DFT code and BoltzTraP2 26.3.1", "known_error": "In our only tests with gaps over 1 eV in r²SCAN, on three oxides and TiCoSb, whose gaps reach 2.2 eV, it fell short of all 14 measured coefficients, typically by a third."}, "notes": ["BoltzTraP2 interpolated the bands from 167 k-points that symmetry leaves distinct, and misses further points near the edges by about 1 meV.", "Each mass is that of one parabolic band with as many electrons and the same conductivity or Seebeck coefficient.", "The values without an axis are for grains of all orientations side by side.", "While one sign of carrier conducts, the coefficient depends on how the relaxation time changes with energy, and not on its length. The second set of values has scattering in proportion to the density of states, which in doped crystals missed measurements by more, nearly always falling short, and sometimes had the wrong sign.", "Doping only moves the Fermi level in the static crystal's bands, which is crude at 10²¹ per cm³. Phonon drag and polarons are left out, and whether the crystal can be so doped or so heated isn't calculated.", "The remaining notes are on the crystal's structure and ground state.", "r²SCAN+rVV10 puts Cu's and Ag's filled d levels too high, so such a compound's gap is typically 0.6 to 1.1 eV too narrow, and can close."], "caution": "Some of these results are doubtful; see the notes after them.", "values": {"net_doping_per_cm3": [1e+18, 1e+19, 1e+20, 1e+21], "seebeck_coefficient_microvolt_per_K": {"300 K": [-297, -125, -43, null], "600 K": [-396, -210, -101, -67], "900 K": [-486, -296, -160, -88]}, "seebeck_coefficient_with_scattering_by_density_of_states_microvolt_per_K": {"300 K": [-243, -81, 11, null], "600 K": [-331, -145, -3, 70], "900 K": [-395, -203, -41, 72]}, "seebeck_coefficient_by_axis_microvolt_per_K": {"a": {"300 K": [-297, -125, -42, null], "600 K": [-396, -209, -98, -69], "900 K": [-484, -294, -157, -90]}, "c": {"300 K": [-298, -125, -48, null], "600 K": [-398, -213, -112, -60], "900 K": [-492, -304, -169, -82]}}, "conductivity_over_relaxation_time_1e18_per_ohm_m_s": {"300 K": [0.13, 1.2, 8.3, null], "600 K": [0.11, 1.1, 7.4, 30], "900 K": [0.084, 0.8, 5.8, 25]}, "conductivity_over_relaxation_time_by_axis_1e18_per_ohm_m_s": {"a": {"300 K": [0.15, 1.4, 9.8, null], "600 K": [0.13, 1.2, 8.6, 34], "900 K": [0.098, 0.93, 6.7, 29]}, "c": {"300 K": [0.082, 0.77, 5.5, null], "600 K": [0.072, 0.69, 5.1, 24], "900 K": [0.056, 0.54, 4.0, 19]}}, "undoped_seebeck_coefficient_microvolt_per_K": {"900 K": -672}, "undoped_seebeck_coefficient_with_scattering_by_density_of_states_microvolt_per_K": {"900 K": -814}, "undoped_seebeck_coefficient_by_axis_microvolt_per_K": {"a": {"900 K": -689}, "c": {"900 K": -617}}, "undoped_conductivity_over_relaxation_time_1e18_per_ohm_m_s": {"900 K": 0.00062}, "undoped_conductivity_over_relaxation_time_by_axis_1e18_per_ohm_m_s": {"a": {"900 K": 0.00072}, "c": {"900 K": 0.00043}}, "undoped_carriers_of_each_sign_per_cm3": {"900 K": 6500000000000000.0}, "fermi_level_above_the_conduction_band_bottom_eV": {"300 K": [-0.02, 0.07, 0.28, null], "600 K": [-0.11, 0.03, 0.24, 0.48], "900 K": [-0.23, -0.04, 0.18, 0.43]}, "conductivity_mass_in_electron_masses": {"300 K": [0.22, 0.24, 0.34, null], "600 K": [0.25, 0.27, 0.38, 0.93], "900 K": [0.34, 0.35, 0.48, 1.1]}, "seebeck_mass_in_electron_masses": {"300 K": [0.21, 0.22, 0.31, null], "600 K": [0.23, 0.24, 0.39, 1.1], "900 K": [0.31, 0.33, 0.48, 1.0]}, "highest_power_factor_over_relaxation_time_1e10_W_per_m_K2_s": {"300 K": 5.4, "600 K": 15, "900 K": 22}, "doping_at_that_power_factor_per_cm3": {"300 K": 4e+20, "600 K": 6e+20, "900 K": 6e+20}, "seebeck_coefficient_at_that_power_factor_microvolt_per_K": {"300 K": -48, "600 K": -81, "900 K": -109}, "with_a_coefficient_of_at_least_100_microvolt_per_K": {"highest_power_factor_over_relaxation_time_1e10_W_per_m_K2_s": {"300 K": 1.9, "600 K": 7.9}, "doping_at_that_power_factor_per_cm3": {"300 K": 8e+18, "600 K": 1e+20}, "seebeck_coefficient_at_that_power_factor_microvolt_per_K": {"300 K": -137, "600 K": -100}}, "gap_of_these_bands_eV": 1.49}, "structure": {"cell": {"a": 5.907, "c": 10.712}, "sites": [["Ag", "2a", 0, 0, 0], ["Al", "2c", 0, 0.5, 0.25], ["Sn", "2b", 0, 0, 0.5], ["Se", "8g", 0.2465, 0.2402, 0.3563]], "relaxed_in": "r²SCAN+rVV10", "starting_structure": "a calculated one from the Materials Project"}, "ground_state": {"method": "r²SCAN+rVV10", "program": "dft", "energy_above_hull_meV_per_atom": 14, "magnetic_order": "none"}, "notes_on_the_results": {"notes": ["The bands have a gap of 1.49 eV, against a gap of 1.58 eV without spin–orbit coupling.", "Within 0.3 eV of their bottom, the conduction bands have minima at Γ (one valley).", "The undoped values hang on the gap, and the coefficient above all on the assumption that electrons and holes have the same relaxation time. At 900 K they hold only for a perfect crystal, since a real one's defects can outnumber so few carriers. At 900 K the coefficient can be tens of μV/K off, since the sums count no state over 18 kT from the Fermi level. At 300 and 600 K the gap is too wide for the sums to give them.", "A null Seebeck coefficient at one doping is where the Fermi level would lie over 0.5 eV beyond the gap, which wasn't calculated.", "The highest power factor is sought among the dopings of 10¹⁷ to 10²¹ per cm³ that give the coefficient the carriers' own sign, and leave the Fermi level within 0.5 eV of the gap. At 300 and 600 K its coefficient is under 100 μV/K in size, so the carriers' own conduction of heat would leave a poor thermoelectric."]}, "run_times": {"this_property": ["r²SCAN single point, 2 runs (7 atoms): 7 s (4×4×4 k-mesh) and 19 s (200 k-points) on 4 vCPUs (Intel Xeon).", "r²SCAN single point with band energies, 2 runs (7 atoms, 4×4×4 k-mesh): 6 s (bands at 3 k-points) and 59 s (bands at 62 k-points) on 4 vCPUs (AMD EPYC).", "r²SCAN+SOC single point with band energies, 3 runs (7 atoms, 4×4×4 k-mesh): from 17 s (bands at 30 k-points) to 38 s (bands at 132 k-points) on 16 vCPUs (Intel Xeon), summing to 74 s.", "r²SCAN+SOC single point with band energies (7 atoms, 4×4×4 k-mesh, bands at 3 k-points): 25 s on 4 vCPUs (Intel Xeon).", "BoltzTraP2, band interpolation and Boltzmann transport (7 atoms, 10 bands, 167 irreducible k-points): 9 s on 4 vCPUs (AMD EPYC).", "BoltzTraP2, band interpolation and search for valleys (7 atoms, 10 bands, 167 irreducible k-points): 7 s on 4 vCPUs (AMD EPYC).", "Together these used 29 vCPU-minutes."]}}